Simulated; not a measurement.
{"formula": "ZnCoF5", "space_group": "C2/c", "property": "altermagnetism and spin splitting", "method": {"name": "r²SCAN+U (U = 2.3 eV on Co)", "program": "dft", "known_error": "Its classing of a given order agreed with a second analysis for all 137 antiferromagnets in our tests, so it is as sure as the calculated order and structure."}, "notes": ["In the calculated order, spins are opposed in all of the Co–Co pairs at 3.67 Å and in none at 5.19 Å. The real crystal's pattern can be another.", "The remaining notes are on the crystal's structure and ground state.", "In our tests on five chlorides and bromides, the gap in r²SCAN with a U was up to 1.5 eV too narrow. We have tested no fluoride, whose gap may be several eV too narrow.", "r²SCAN+U can choose the wrong magnetic order, or give one to a crystal that really has none."], "values": {"is_altermagnet": false, "largest_spin_moment_within_a_sphere_μB": 3.1, "best_other_order_less_best_altermagnet_meV_per_magnetic_atom": -1.6}, "structure": {"cell": {"a": 8.427, "b": 6.114, "c": 7.343, "beta": 116.22}, "sites": [["Zn", "4e", 0, 0.4689, 0.25], ["Co", "4a", 0, 0, 0], ["F", "4e", 0, 0.1224, 0.25], ["F", "8f", 0.0297, 0.3057, 0.9587], ["F", "8f", 0.2399, 0.0445, 0.6351]], "relaxed_in": "r²SCAN+U (U = 2.3 eV on Co)", "starting_structure": "a calculated one from the Materials Project"}, "ground_state": {"method": "r²SCAN+U", "program": "dft", "energy_above_hull_meV_per_atom": 33, "magnetic_order": "antiferromagnetic"}, "notes_on_the_results": {"notes": ["It isn't an altermagnet, since a translation takes one spin's atoms to the other's, which makes the two spins' bands the same at every k-point. Of the orders that were searched, the best altermagnet lies 1.6 meV per Co higher. That compares the best order of each sort on the structure and k-points of the search's rougher runs, and so leaves out what each gains by relaxing. The two oppose about the same shares of the near pairs of spins, so a list of orders by those shares may show them as one."]}}